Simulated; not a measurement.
{"material": "amorphous Zr₅₉Y₂₁Ti₂₀ oxide", "nominal_atomic_percent": {"O": 65.46, "Ti": 6.91, "Y": 7.25, "Zr": 20.38}, "how_its_cells_were_made": "The learned potential PET-MAD-S 1.6 cooled 6 melts of about 101 atoms (starting temperature 3000 to 4300 K) at 75 to 190 K/ps, with its pressure corrected to DFT's, to 45% of their starting temperature, and then to 300 K in a few ps. VASP, in r²SCAN+rVV10 without spin, then relaxed each glass's atoms and volume at 0 K. Springs kept the hot anions from pairing. So fast a quench leaves more disorder than a real glass has, and the composition may really crystallise or unmix.", "cell": "Number 4 of 6. One cell's values scatter about the glass's.", "atoms_in_the_cell": {"O": 68, "Ti": 7, "Y": 8, "Zr": 21}, "structure": {"method": "A learned potential's quench, last relaxed in r²SCAN+rVV10 by our DFT code.", "cubic_cell_side_angstrom": 10.946, "positions_angstrom": {"O": [[6.04, 9.84, 3.95], [6.38, 6.41, 1.71], [5.56, 1.1, 1.24], [1.95, 7.0, 5.16], [1.47, 9.5, 2.42], [1.54, 1.29, 3.51], [9.78, 10.64, 6.86], [3.18, 6.1, 10.36], [3.17, 10.39, 6.88], [4.94, 0.98, 5.77], [8.81, 7.25, 10.54], [3.06, 1.36, 9.42], [0.02, 7.38, 2.94], [10.54, 2.87, 1.79], [8.41, 8.02, 2.18], [9.25, 9.19, 8.91], [8.13, 1.31, 1.99], [3.12, 2.63, 1.67], [6.95, 0.22, 7.44], [5.16, 8.64, 6.73], [4.18, 5.13, 1.69], [8.81, 2.12, 6.63], [6.54, 2.57, 3.87], [2.62, 7.39, 1.79], [9.71, 5.4, 7.35], [9.51, 4.4, 10.18], [1.44, 4.73, 2.16], [10.23, 9.6, 0.88], [7.65, 5.39, 9.12], [1.88, 4.7, 7.14], [7.29, 3.7, 0.87], [4.85, 3.53, 10.19], [3.01, 7.64, 8.1], [2.38, 2.08, 6.48], [4.7, 3.16, 7.36], [4.15, 9.64, 9.54], [6.87, 9.91, 1.37], [4.86, 8.43, 1.28], [10.12, 7.46, 5.32], [1.46, 3.74, 10.25], [0.83, 0.1, 8.87], [7.41, 7.62, 7.43], [4.09, 0.61, 3.35], [5.86, 0.56, 9.89], [2.72, 9.55, 4.44], [0.24, 7.26, 8.19], [2.54, 3.74, 4.49], [10.34, 10.42, 4.14], [5.72, 6.3, 10.24], [8.49, 0.35, 10.41], [1.49, 8.7, 10.12], [7.39, 2.55, 9.06], [7.97, 5.1, 4.3], [3.54, 10.39, 1.06], [10.01, 2.18, 4.15], [6.53, 8.9, 9.99], [7.12, 4.24, 6.97], [4.38, 7.68, 3.68], [7.37, 7.64, 4.54], [7.82, 0.44, 4.81], [1.33, 0.71, 0.78], [4.43, 5.13, 5.32], [9.25, 5.36, 1.84], [5.16, 6.06, 7.72], [10.85, 4.85, 4.61], [1.07, 9.12, 6.32], [10.13, 2.21, 8.7], [0.58, 6.43, 10.86]], "Ti": [[9.47, 0.86, 5.3], [3.35, 8.87, 2.57], [1.82, 7.0, 9.44], [2.76, 0.99, 2.09], [4.66, 6.62, 0.78], [5.35, 10.21, 0.09], [3.29, 3.91, 6.22]], "Y": [[6.66, 2.3, 6.01], [3.1, 5.74, 3.55], [4.67, 0.66, 8.04], [6.45, 5.97, 5.77], [8.36, 3.43, 2.88], [7.05, 9.48, 5.9], [10.44, 0.59, 2.11], [1.35, 2.35, 8.46]], "Zr": [[0.59, 8.06, 1.18], [8.95, 7.01, 8.52], [6.48, 8.27, 2.73], [6.29, 0.73, 3.09], [0.14, 9.43, 8.02], [7.09, 1.81, 0.14], [10.93, 4.5, 0.59], [8.39, 9.23, 0.11], [5.79, 4.45, 8.66], [9.08, 6.64, 3.63], [2.31, 10.67, 10.26], [0.81, 3.34, 3.53], [0.6, 8.83, 4.34], [8.87, 3.76, 8.26], [5.3, 7.89, 8.66], [3.09, 0.63, 5.18], [0.39, 5.96, 6.17], [7.73, 5.6, 0.33], [3.18, 8.47, 6.2], [3.25, 3.98, 0.25], [8.68, 0.66, 8.39]]}}, "density": {"method": "The volume that VASP's r²SCAN+rVV10 gave after the learned potential's quench.", "known_error": "It was 4% from the measured density (root mean square) in 45 oxide glasses and dense films.", "g_per_cm3": 5.13}, "thermal_conductivity": {"method": "Calculated by the harmonic theory of Allen and Feldman, in r²SCAN+rVV10 without spin, by our plane-wave PAW DFT code. That relaxed the cell's atoms again at its volume, to 0.003 eV/Å, and found its force constants by perturbation theory, at 500 eV and Γ. They were interpolated to 4×4×4 wavevectors, with the long-ranged forces of the Born charges. A mode's diffusivity sums its couplings to the others by the heat flux, and we gave that sum's delta function a Gaussian's standard deviation of 1.1 meV, which is four spacings of the lower half of the modes. The modes have Bose–Einstein statistics, and the structure is frozen at every temperature. Anharmonicity, the long free paths of sound waves, any electrons' heat and a film's interfaces are left out.", "known_error": "It usually reads low, and it failed its check on films. For about 55 bulk oxide glasses at room temperature, it gave a median 0.8 of the measured value, and 0.65 to 1.1 for eight in ten. About a quarter of those were measured as diffusivities, which we multiplied by our own heat capacities. For 19 oxide and nitride films the median was 0.8 too, but that range was 0.5 to 1.6, and it predicted the changes between one laboratory's films no better than assuming none. In–Zn and In–Ga–Zn oxides read 0.45 to 0.75, and no oxide of Hf or Zr could be checked. Other temperatures are nearly unchecked, and the cold values can be much lower still, as Si₃N₄'s was at 100 K.", "at_300_k_w_per_m_k": 1.02, "along_x_y_and_z_at_300_k_w_per_m_k": [1.01, 1.01, 1.04], "by_temperature_w_per_m_k": {"100 K": 0.491, "150 K": 0.696, "200 K": 0.842, "250 K": 0.944, "300 K": 1.02, "400 K": 1.1, "500 K": 1.15, "600 K": 1.18}}, "dielectric_response": {"method": "Perturbation theory in r²SCAN+rVV10 by our DFT code, on a shifted 2×2×2 mesh, with the ions' part from the harmonic modes at Γ. One soft mode can dominate that part in a cell.", "known_error": "These weren't themselves checked against measurements. In 356 oxide cells both constants were a median 2% above those of a method in VASP, whose static constant erred by about 25% against measured oxides. That one was 1.6 to 1.8 times too high for five of nine films with much La or Zr, and only 0.4 to 0.6 of the four highest measured constants, those of Nb₂O₅, SrTa₂O₆, LaLuO₃ and a bismuth borate.", "electronic_dielectric_constant": 4.64, "static_dielectric_constant": 25.7, "mean_born_charges_e": {"O": -2.53, "Ti": 4.67, "Y": 3.99, "Zr": 5.13}}, "notes_on_the_results": {"remarks": ["1 of the 6 melts showed Bragg peaks at first, and ended amorphous only when cooled again, faster."]}, "run_times": ["r²SCAN+rVV10 relaxation, perturbation theory with a field and Allen–Feldman sums in our DFT code (104 atoms): 882 s on 16 vCPUs (AMD EPYC)."]}